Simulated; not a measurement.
{"formula": "AgPb2TeO6", "space_group": "R3", "property": "magnetic ground state among collinear orders", "method": {"name": "r²SCAN", "program": "dft", "known_error": "On oxides and halides that come out as metals without a U in our tests, it told rightly whether a magnet has a net moment or is an antiferromagnet in 25 of 44, and gave moments to 32 of 38 that have no magnetic order. Its competing phases and elements may have used any of our builds. Put on one zero, their energies agreed within 0.13 meV per atom in nine of ten, but about one magnetic run in fifty ended in another state."}, "notes": ["The moments are spins alone, and a site's is that within a sphere whose radius is about 0.4 of its atom's shortest bond.", "A label such as Pb2 counts that element's sites, in the structure's order.", "The values with spin–orbit coupling rest on a further run, with no atom moved and the spins started along c. All the others leave it out.", "The polarisation is averaged over about 0.1 eV.", "Without a U, r²SCAN can turn an insulating oxide or halide with moments into a metal.", "r²SCAN can give a metal moments that are too large, or that the real one lacks, and can choose the wrong order."], "caution": "Some of these results are doubtful; see the notes after them.", "values": {"magnetic_order": "ferromagnetic", "kind_of_order_is_decided_in_this_method": false, "net_moment_μB_per_formula_unit": 0.97, "magnetisation_T": 0.076, "site_moments_μB": {"Ag": 0.09, "Pb2": 0.11, "O1": 0.17, "O2": 0.05}, "with_spin_orbit": {"sizes_of_spin_moments_μB": {"O": {"from": 0.05, "to": 0.17}}, "net_spin_moment_μB_per_formula_unit": 0.92}, "without_it_on_the_same_k_points": {"sizes_of_spin_moments_μB": {"O": {"from": 0.05, "to": 0.17}}, "net_spin_moment_μB_per_formula_unit": 0.92}, "list_of_orders": [{"order": "parallel spins", "energy_meV_per_magnetic_atom": 0}, {"order": "spins opposed in none of the O1–O1 pairs at 2.63 Å and all at 5.02 Å", "energy_meV_per_magnetic_atom": 0.3}, {"order": "spins opposed in 2/3 of the O1–O1 pairs at 2.63 Å and 2/3 at 5.02 Å (0.2 μB on only 1/3 of the O)", "energy_meV_per_magnetic_atom": 6.0}, {"order": "spins opposed in 2/3 of the O1–O1 pairs at 2.63 Å and 1/3 at 5.02 Å (0.2 μB on only 1/3 of the O)", "energy_meV_per_magnetic_atom": 7.1}]}, "structure": {"cell": {"a": 5.868, "c": 14.86}, "sites": [["Ag", "3a", 0, 0, 0], ["Pb", "3a", 0, 0, 0.2543], ["Pb", "3a", 0, 0, 0.7696], ["Te", "3a", 0, 0, 0.4772], ["O", "9b", -0.0231, 0.73, 0.3918], ["O", "9b", 0.0229, 0.4343, 0.2113]], "relaxed_in": "r²SCAN", "starting_structure": "a calculated one from the Alexandria database"}, "ground_state": {"method": "r²SCAN", "program": "dft", "energy_above_hull_meV_per_atom": 81}, "notes_on_the_results": {"notes": ["By their coarse meshes of k-points, the list's energies can be several meV off.", "The crystal's relaxation moved far from the starting structure.", "The magnetic order is undecided, since the lowest states are too close to rank with confidence. One of them has opposed spins and no net moment, and the values are for another.", "No state is clearly lower than this one, of those found from 12 collinear starts. The list's distances and energies, per Ag, are from rougher runs with fewer k-points, on the structure relaxed from parallel spins. With the full k-points, and relaxed only where that promised a gain, the best other state lies 0.2 meV per Ag higher. The list leaves out the state without moments, which lies at +65. One rougher run, whose opposed spins are slight within the atomic spheres, ended 3.5 meV per Ag below parallel spins, and isn't counted among the other states.", "The majority spin has a gap of 2.71 eV, with the Fermi level within 0.05 eV of its lower edge."]}}